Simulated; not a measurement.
{"formula": "Sr2GeS4", "space_group": "Pnma", "property": "effective masses", "method": {"name": "r²SCAN+rVV10 without spin–orbit coupling or phonons, as the bare bands' conductivity masses, averaged over each edge's carriers at 300 K", "program": "The DFT code and BoltzTraP2 26.3.1", "known_error": "In our tests against HSE06 with spin–orbit coupling, r²SCAN's mean masses were 8% off for the electrons of 12 semiconductors and 13% off for the holes of nine, which were mostly too light."}, "notes": ["A carrier's mass is the harmonic mean over directions.", "The distance to the next band is the least at one k-point, among the states within 0.1 eV of the edge.", "Coordinates of k are in the reciprocal axes of the conventional cell.", "The remaining notes are on the crystal's structure and ground state.", "The gap in r²SCAN+rVV10 is typically 20 to 30% too narrow, by our tests."], "caution": "The crystal's structure or ground state is in some doubt; see the notes after the results.", "structure": {"cell": {"a": 14.098, "b": 8.725, "c": 6.47}, "sites": [["Sr", "4a", 0, 0, 0], ["Sr", "4c", 0.223, 0.25, 0.4736], ["Ge", "4c", 0.4042, 0.25, 0.9071], ["S", "4c", 0.051, 0.25, 0.7221], ["S", "4c", 0.4089, 0.25, 0.247], ["S", "8d", 0.1706, 0.5491, 0.2709]], "relaxed_in": "r²SCAN+rVV10", "starting_structure": "a calculated one from the Open Quantum Materials Database"}, "values": {"electron_mass_mₑ": 1.1, "electron_masses_by_direction_mₑ": {"along c": 0.75, "along b": 0.78, "along a": 12}, "electron_density_of_states_mass_mₑ": 2.4, "effective_density_of_conduction_states_at_300_K_per_cm3": 9.3e+19, "conduction_bottom_at": "near k = (0, 0, 0.45)", "distance_to_the_next_conduction_band_eV": 0.0, "hole_mass_mₑ": 2.0, "hole_masses_by_direction_mₑ": {"along b": 1.2, "along c": 1.8, "along a": 10}, "hole_density_of_states_mass_mₑ": 3.1, "effective_density_of_valence_states_at_300_K_per_cm3": 1.4e+20, "valence_top_at": "near k = (0, 0, 0.45)", "distance_to_the_next_valence_band_eV": 0.0}, "ground_state": {"method": "r²SCAN+rVV10", "program": "dft", "energy_above_hull_meV_per_atom": 23, "magnetic_order": "none"}, "notes_on_the_results": {"notes": ["The remaining notes are on the crystal's structure and ground state.", "The crystal lies 23 meV per atom above another structure of this formula, one from the Materials Project in space group P2_1/m."]}, "run_times": {"this_property": ["r²SCAN+rVV10 single point with band energies, 6 runs (28 atoms, 12 k-points): from 16 s (bands at 24 k-points) to 71 s (bands at 320 k-points) on 16 vCPUs (AMD EPYC), summing to 4.7 min.", "r²SCAN+rVV10 single point with band energies (28 atoms, 12 k-points, bands at 2 k-points): 16 s on 4 vCPUs (AMD EPYC).", "BoltzTraP2, band interpolation and Boltzmann transport (28 atoms, 16 bands, 439 irreducible k-points): 13 s on 4 vCPUs (AMD EPYC).", "Together these used 76 vCPU-minutes."]}}